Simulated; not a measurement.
{"formula": "CsSeH", "space_group": "P2_1/m", "property": "effective masses", "method": {"name": "r²SCAN+rVV10 without spin–orbit coupling or phonons, as the bare bands' conductivity masses, averaged over each edge's carriers at 300 K", "program": "The DFT code and BoltzTraP2 26.3.1", "known_error": "In our tests against HSE06 with spin–orbit coupling, r²SCAN's mean masses were 8% off for the electrons of 12 semiconductors and 13% off for the holes of nine, which were mostly too light."}, "notes": ["A carrier's mass is the harmonic mean over directions.", "The distance to the next band is the least at one k-point, among the states within 0.1 eV of the edge.", "Spin–orbit coupling splits a degenerate valence top, and can make the holes' density-of-states mass lighter.", "Coordinates of k are in the reciprocal axes of the conventional cell.", "The remaining notes are on the crystal's structure and ground state.", "The gap in r²SCAN+rVV10 is typically 20 to 30% too narrow, by our tests."], "caution": "The crystal's structure or ground state is in some doubt; see the notes after the results.", "structure": {"cell": {"a": 4.028, "b": 6.455, "c": 6.532, "beta": 90.85}, "sites": [["Cs", "2e", 0.4915, 0.25, 0.258], ["H", "2e", 0.6615, 0.25, 0.7914], ["Se", "2e", 0.0193, 0.25, 0.7489]], "relaxed_in": "r²SCAN+rVV10", "starting_structure": "a calculated one from the Alexandria database"}, "values": {"electron_mass_mₑ": 0.42, "electron_masses_by_direction_mₑ": {"along a": 0.19, "normal to the ab plane": 1.1, "along b": 1.1}, "electron_density_of_states_mass_mₑ": 0.58, "effective_density_of_conduction_states_at_300_K_per_cm3": 1.1e+19, "conduction_bottom_at": "Γ", "distance_to_the_next_conduction_band_eV": 0.37, "hole_mass_mₑ": 1.2, "hole_masses_by_direction_mₑ": {"along b": 0.9, "at 8° from the normal to the ab plane": 1.1, "at 8° from a": 1.8}, "hole_density_of_states_mass_mₑ": 2.3, "effective_density_of_valence_states_at_300_K_per_cm3": 8.5e+19, "valence_top_at": "zone-boundary point k = (0.5, 0.5, −0.5)", "distance_to_the_next_valence_band_eV": 0.0}, "ground_state": {"method": "r²SCAN+rVV10", "program": "dft", "energy_above_hull_meV_per_atom": 23, "magnetic_order": "none"}, "notes_on_the_results": {"notes": ["Two bands meet at the valence top, to within 5 meV.", "The remaining notes are on the crystal's structure and ground state.", "The crystal's relaxation moved far from the starting structure.", "The crystal lies 23 meV per atom above another structure of this formula, one built by analogy with a form of CsHS, in space group I4/m."]}, "run_times": {"this_property": ["r²SCAN+rVV10 single point with band energies (6 atoms, 54 k-points, bands at 93 k-points): 5 s on 4 vCPUs (AMD EPYC).", "r²SCAN+rVV10 single point with band energies, 4 runs (6 atoms, 54 k-points): from 4 s (bands at 320 k-points) to 10 s (bands at 259 k-points) on 16 vCPUs, summing to 30 s.", "BoltzTraP2, band interpolation and Boltzmann transport (6 atoms, 4 bands, 607 irreducible k-points): 8 s on 4 vCPUs (Intel Xeon).", "Together these used 8.9 vCPU-minutes."]}}